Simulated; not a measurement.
{"formula": "ZrIrIn5", "space_group": "P4/mmm", "property": "relaxed structure and formation energy", "method": {"name": "r²SCAN", "program": "dft", "known_error": "On alloys and other crystals with few anions or none in our tests, it missed measured formation enthalpies by 0.05 eV per atom and volumes by 1.5% on average. Its competing phases and elements may have used any of our builds. Put on one zero, their energies agreed within 0.13 meV per atom in nine of ten, but about one magnetic run in fifty ended in another state."}, "notes": ["A learned potential took the relaxation's first steps, and DFT finished it. No distortion of lower symmetry was looked for, except any that an order of spins or orbitals brings, so the crystal may be unstable against one.", "The values with spin–orbit coupling rest on a further run, with no atom moved. All the others leave it out.", "The hull is built from a list of measured and predicted phases of these elements, in the same method. Most of those were relaxed by a learned potential and then loosely by DFT, which in a few left the potential's cell as it was.", "In our tests the cohesive energies of 22 transition metals missed by 0.4 eV per atom on average, and a compound carries its elements' errors in proportion.", "The states at the Fermi level are averaged over about 0.1 eV.", "A label such as In1 counts that element's sites, in the structure's order.", "The formation energy is relative to ω-Zr (lower in r²SCAN than its usual form), fcc Ir and tetragonal In.", "Our list of phases has no other structure of this formula, so none was compared."], "structure": {"cell": {"a": 4.573, "c": 7.307}, "sites": [["Zr", "1a", 0, 0, 0], ["Ir", "1b", 0, 0, 0.5], ["In", "1c", 0.5, 0.5, 0], ["In", "4i", 0, 0.5, 0.2947]], "relaxed_in": "r²SCAN", "before_relaxation": {"source": "a calculated one from the Alexandria database", "space_group": "P4/mmm", "cell": {"a": 4.617, "c": 7.329}, "sites": [["Zr", "1a", 0, 0, 0], ["Ir", "1b", 0, 0, 0.5], ["In", "1c", 0.5, 0.5, 0], ["In", "4i", 0, 0.5, 0.2928]]}}, "values": {"formation_energy_eV_per_atom": -0.316, "energy_above_hull_meV_per_atom": 34, "cohesive_energy_eV_per_atom": 3.86, "band_gap_eV": 0.0, "states_at_fermi_level_per_eV_per_atom": 0.42, "unenhanced_sommerfeld_coefficient_mJ_per_K2_per_mol_of_atoms": 0.99, "density_g_per_cm3": 9.32, "volume_Å3_per_atom": 21.83, "magnetic_order": "none", "formation_energy_with_spin_orbit_eV_per_atom": -0.314, "band_gap_with_spin_orbit_eV": 0.0, "states_at_fermi_level_with_spin_orbit_per_eV_per_atom": 0.43, "dimensions_of_bonding": 3, "is_polar": false, "nearest_neighbours_Å": {"Ir–In": 2.73, "In–In": 3.0, "Zr–In": 3.14}, "neighbours": {"Zr": "12 In (8 at 3.14 and 4 at 3.23 Å)", "Ir": "8 In at 2.73 Å [cube]", "In1": "8 In at 3.14 Å and 4 Zr at 3.23 Å [cuboctahedron]", "In2": "2 Ir at 2.73 Å, 7 In (1 at 3.00, 2 at 3.14 and 4 at 3.23 Å) and 2 Zr at 3.14 Å"}, "shortest_distances_of_other_pairs_Å": {"Zr–Ir": 3.65}, "lowest_mixture_of_other_formulas": [{"formula": "Ir2In9", "space_group": "P2_1/c", "share_of_atoms": 0.426, "formation_energy_eV_per_atom": -0.212, "structure_is_by_analogy": true}, {"formula": "ZrIn6", "space_group": "P6_3/mmc", "share_of_atoms": 0.312, "formation_energy_eV_per_atom": -0.219, "structure_is_from": "our own calculations"}, {"formula": "Zr3Ir2In3", "space_group": "P-62m", "share_of_atoms": 0.262, "formation_energy_eV_per_atom": -0.732, "structure_is_from": "OQMD"}], "energy_above_that_mixture_meV_per_atom": 34}, "notes_on_the_results": {"notes": ["No lower state came from starting with parallel or opposed spins."]}, "run_times": {"relaxation_and_ground_state": ["The learned potential PET-MAD, first guess at the structure, which DFT may not use (7 atoms): 14 s on 4 vCPUs (AMD EPYC).", "r²SCAN single point, 10 runs: from 7 s (7 atoms, 216 k-points, light settings) to 25 s (14 atoms, 108 k-points, spin-polarised, light settings) on 4 vCPUs (AMD EPYC), summing to 2.5 min.", "r²SCAN relaxation (7 atoms, 256 k-points, 5 steps): 17 s on 4 vCPUs (AMD EPYC).", "r²SCAN single point with band energies (7 atoms, 294 k-points, bands at 157 k-points): 14 s on 4 vCPUs (AMD EPYC).", "r²SCAN single point with density of states (7 atoms, 128 k-points, 1,024-point k-mesh for the density of states): 13 s on 4 vCPUs (AMD EPYC).", "r²SCAN+SOC single point with density of states (7 atoms, 128 k-points, 1,024-point k-mesh for the density of states): 15 s on 16 vCPUs (AMD EPYC).", "Together these used 18 vCPU-minutes."]}}